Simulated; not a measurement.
{"formula": "PbTbCuSe3", "space_group": "Pnma", "property": "electric field gradients and quadrupole couplings", "method": {"name": "r²SCAN", "program": "our DFT code", "known_error": "In our tests on 74 crystals, 83 quadrupole couplings of various elements lay typically 10% from the measured ones, and within 25% four times in five, though small ones can be far off."}, "notes": ["The gradients are for atoms at rest. Vzz is the tensor's principal value of largest size. A coupling is the size of eQVzz/h, for the isotope's tabulated quadrupole moment Q (Stone, IAEA, INDC(NDS)-0833, 2021). A site's number counts its element's sites in the structure's order.", "Spin–orbit coupling is left out, which can move the gradients at and beside Pb. In our tests it moved some heavy elements' by next to nothing, and Bi's in Bi₂Se₃ by over half.", "We haven't compared a gradient at Pb with measurement, so the known error doesn't cover it.", "Any hyperfine field from the 4f moments of Tb is left out.", "The remaining notes are on the crystal's structure and ground state.", "Tb is calculated as trivalent, with its 4f electrons held in the core, so their moment and levels are left out. Its PAW file is pslibrary's, regenerated with an added f projector that was set by agreement with VASP.", "r²SCAN puts Cu's and Ag's filled d levels too high, so such a compound's gap is typically 0.6 to 1.1 eV too narrow, and can close.", "With spin–orbit coupling a gap in r²SCAN is usually too narrow, so it needn't be nearer the real one than the gap without.", "The ground state's values with spin–orbit coupling are our DFT code's without it, plus the changes that VASP finds in r²SCAN, since our DFT code can't add it with our PAW files that hold 4f electrons in the core."], "caution": "The crystal's structure or ground state is in some doubt; see the notes after the results.", "structure": {"cell": {"a": 10.653, "b": 4.06, "c": 13.563}, "sites": [["Pb", "4c", 0.2207, 0.25, 0.004], ["Tb", "4c", 0.4792, 0.25, 0.2422], ["Cu", "4c", 0.2648, 0.25, 0.7217], ["Se", "4c", 0.0914, 0.25, 0.606], ["Se", "4c", 0.2334, 0.25, 0.3294], ["Se", "4c", 0.4525, 0.25, 0.6155]], "relaxed_in": "r²SCAN", "starting_structure": "a calculated one from the Materials Project"}, "values": {"sites": {"Pb": {"Vzz_1e21_V_per_m2": -6.34, "asymmetry": 0.18}, "Tb": {"Vzz_1e21_V_per_m2": null}, "Cu": {"Vzz_1e21_V_per_m2": -1.29, "asymmetry": 0.17, "Vzz_axis": "towards a neighbouring Se", "isotope": "63Cu", "quadrupole_coupling_size_MHz": 6.85, "highest_NQR_line_MHz": 3.44}, "Se1": {"Vzz_1e21_V_per_m2": 5.49, "asymmetry": 0.39}, "Se2": {"Vzz_1e21_V_per_m2": -12.3, "asymmetry": 0.32}, "Se3": {"Vzz_1e21_V_per_m2": 6.36, "asymmetry": 0.3}}}, "ground_state": {"method": "r²SCAN", "program": "our DFT code", "energy_above_hull_meV_per_atom": 0, "magnetic_order_without_4f_moments": "none"}, "notes_on_the_results": {"notes": ["In 10²¹ V/m², Vzz comes out as +1.22 (asymmetry 0.18) at Tb. That isn't given as a value, since the 4f electrons are frozen as a round shell, which leaves out their own gradient.", "By Löwdin's projections, Cu's d orbitals hold 9.79 electrons, and dxy + dx²−y² − (dxz + dyz)/2 − dz² is +0.01, with z along the axis of Vzz. These counts move charge from anions to cations, so they compare only between sites with like neighbours, and to about 0.03 electron. A positive imbalance makes Vzz more positive, but uneven p orbitals, which aren't counted, often outweigh it.", "The remaining notes are on the crystal's structure and ground state.", "The ground state's band edges weren't searched for again with spin–orbit coupling, so its gap with that may be too wide."]}, "run_times": {"this_property": ["Our DFT code, r²SCAN single point with electric field gradients (24 atoms, 72 k-points): 22 s on 16 vCPUs (AMD EPYC).", "Our DFT code, r²SCAN single point (24 atoms, 72 k-points): 35 s on 16 vCPUs (AMD EPYC).", "Together these used 15 vCPU-minutes."]}}